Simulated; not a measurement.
{"formula": "Ag5Au5Sn2", "space_group": "C2/m", "property": "plasma frequency and Fermi velocity", "method": {"name": "r²SCAN", "program": "The DFT code and BoltzTraP2 26.3.1", "known_error": "In our tests on 28 metals, its plasma frequencies missed the measured ones by 13% in the median and were mostly too high, most of all in the magnets Fe and FeSn, at 1.7 and 2.6 times the measured."}, "notes": ["BoltzTraP2 interpolated the bands from 5408 irreducible k-points. The sums over the Fermi surface are at 300 K, without spin–orbit coupling. The plasma frequency is Drude's, unscreened. All electrons are taken to have one mean free path λ, which isn't calculated. Correlations that make electrons heavier are left out."], "structure": {"cell": {"a": 12.888, "b": 4.119, "c": 9.392, "beta": 117.86}, "sites": [["Ag", "2a", 0, 0, 0], ["Ag", "4i", 0.172, 0, 0.5051], ["Ag", "4i", 0.2443, 0, 0.2549], ["Au", "2d", 0, 0.5, 0.5], ["Au", "4i", 0.333, 0, 0.9882], ["Au", "4i", 0.4183, 0, 0.7452], ["Sn", "4i", 0.0866, 0, 0.7583]], "relaxed_in": "r²SCAN", "starting_structure": "a calculated one from the Alexandria database"}, "values": {"plasma_frequency_eV": 6.19, "rms_fermi_velocity_1e5_m_per_s": 9.62, "resistivity_times_mean_free_path_1e-16_ohm_m2": 12.9, "lowest_plasma_frequency_eV": 5.79, "highest_plasma_frequency_eV": 6.51, "resistivity_times_mean_free_path_along_best_axis_1e-16_ohm_m2": 12.0, "resistivity_times_mean_free_path_along_worst_axis_1e-16_ohm_m2": 14.2}, "ground_state": {"method": "r²SCAN", "program": "dft", "energy_above_hull_meV_per_atom": 52, "magnetic_order": "none"}, "notes_on_the_results": {"notes": ["The plasma frequency is 6.51 eV at 9° from a, 6.24 along b and 5.79 at 9° from the normal to the ab plane, with a root mean square of 6.19. On their own k-mesh, these sums have 0.29 states per eV and atom at the Fermi level.", "The resistivity times λ is 12.0 × 10⁻¹⁶ Ω m² at 10° from a, 12.6 along b and 14.2 at 10° from the normal to the ab plane, with a harmonic mean of 12.9."]}, "run_times": {"this_property": ["r²SCAN single point with band energies, 17 runs (12 atoms, 240 k-points): from 13 s (bands at 111 k-points) to 61 s (bands at 773 k-points) on 16 vCPUs, summing to 9.4 min.", "BoltzTraP2, band interpolation and Boltzmann transport, 4 runs (12 atoms, 6 bands): from 11 s (111 irreducible k-points) to 23 s (1,909 irreducible k-points) on 4 vCPUs (Intel Xeon), summing to 63 s.", "BoltzTraP2, band interpolation and Boltzmann transport (12 atoms, 6 bands, 5,408 irreducible k-points): 2.8 min on 32 vCPUs (AMD EPYC).", "Together these used 4.1 vCPU-hours."]}}